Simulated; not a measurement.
{"formula": "Bi2WO6", "space_group": "Pca2_1", "property": "an insulator's quasiparticle gap, as photoemission measures it", "method": {"name": "G₀W₀, starting from the crystal as relaxed in r²SCAN", "program": "dft", "settings": {"start": "r²SCAN"}, "as_run": ["G₀W₀ from r²SCAN, by the DFT code, on the structure that r²SCAN relaxed in the DFT code, with the screening's full dependence on frequency and without spin–orbit coupling or phonons."], "by_quantity": ["band gap, least direct gap: G₀W₀ from r²SCAN"], "in_general": "One step of many-body perturbation theory corrects a starting functional's band edges for screened exchange and correlation. Excitons, phonons and spin–orbit coupling, which usually lower absorption edges, are left out. Started from r²SCAN it averaged 0.1 eV above 24 simple solids' measured gaps, and started from HSE06 0.3, scattering by 0.2. From r²SCAN, shallow filled d levels left gaps too narrow, by 1.4 eV in CuCl and 0.5 in ZnO, probably partly because our basis is incomplete. The DFT code calculates the quasiparticle levels. Our own scripts extrapolate them in plane waves and k-points, interpolate the corrections onto the crystal's denser bands, and for heavy atoms may estimate spin–orbit coupling from its effect in r²SCAN."}, "notes": ["G₀W₀ from r²SCAN, by the DFT code, on the structure that r²SCAN relaxed in the DFT code, with the screening's full dependence on frequency and without spin–orbit coupling or phonons."], "values": {"band_gap_by_G₀W₀_from_r²SCAN_in_eV": 3.73, "least_direct_gap_by_G₀W₀_from_r²SCAN_in_eV": 3.73, "excess_of_the_least_direct_gap_over_the_band_gap_by_G₀W₀_from_r²SCAN_in_eV": 0}, "structure": {"cell": {"a": 5.48, "b": 16.569, "c": 5.5}, "sites": [["Bi", "4a", 0.0228, 0.0768, 0], ["Bi", "4a", 0.0242, 0.5768, 0.4917], ["W", "4a", -0.0042, 0.7503, 0.0297], ["O", "4a", 0.0701, 0.1422, 0.6092], ["O", "4a", 0.0755, 0.643, 0.0977], ["O", "4a", 0.2149, 0.7694, 0.7952], ["O", "4a", 0.2283, 0.2688, 0.8498], ["O", "4a", 0.2356, 1.0003, 0.2863], ["O", "4a", 0.2352, 0.5005, 0.7766]], "relaxed_in": "r²SCAN", "starting_structure": "a measured one from the Crystallography Open Database"}, "notes_on_the_results": {"notes": ["Band gap by G₀W₀: 3.73 eV, direct, at Γ. Other k-points, in another valley or along a flat band, lie so near an edge in energy that whether the gap is direct is too close to tell. Taken at face value, the conduction band is 0.04 eV higher at a point near k = (0.17, 0.5, 0) than at Γ. Here k is in the reciprocal axes of the conventional cell.", "In r²SCAN, G₀W₀'s two edge states lie 2.57 eV apart. With bare exact exchange in place of r²SCAN's exchange and correlation they would lie 11.3 eV apart, so screening takes back 7.5 eV. The quasiparticles' weights Z are 0.76 at the top and 0.79 at the bottom.", "Convergence: 12 k-points, with the screening and the empty bands cut off at 100 eV, give an unconverged 3.58 eV. Extrapolating the mesh, from 4 and 12 points, changes that by +0.01 eV. Extrapolating the basis, by runs with harder PAW files and cutoffs of up to 260 eV on a coarser mesh, and by a remainder that is fitted to higher cutoffs in small cells, changes it by +0.14 eV. The numerical error is about ±0.06 eV, mostly from the basis.", "Spin–orbit coupling narrows r²SCAN's gap by 0.07 eV, and with its effect on each edge G₀W₀ would give about 3.66 eV."], "on_the_method": {"caveats": ["The numerical error is about ±0.06 eV, mostly from the basis."], "uncertainty_of_the_calculation": {"band gap": "0.06 eV"}}}, "run_times": {"this_calculation": ["G₀W₀@r²SCAN quasiparticle energies with their ground state, 3 runs (36 atoms): from 50 s (2 k-points, 1,294 bands, 100 eV screening cutoff) to 3.2 min (4 k-points, 1,294 bands, 100 eV screening cutoff) on 4 vCPUs (AMD EPYC), summing to 5.7 min.", "G₀W₀@r²SCAN quasiparticle energies with their ground state, 2 runs (36 atoms): 92 s (2 k-points, 2,623 bands, 165 eV screening cutoff) and 2.6 min (12 k-points, 1,294 bands, 100 eV screening cutoff) on 16 vCPUs (AMD EPYC).", "G₀W₀@r²SCAN quasiparticle energies with their ground state (36 atoms, 2 k-points, 4,974 bands, 260 eV screening cutoff): 2.7 min on 60 vCPUs (AMD EPYC).", "r²SCAN single point with band energies, 2 runs (36 atoms, 18 k-points): 27 s (bands at 5 k-points) and 29 s (bands at 3 k-points) on 4 vCPUs (AMD EPYC).", "r²SCAN+SOC single point with band energies (36 atoms, 18 k-points, with a search for the band edges over many further k-points): 3.4 min on 16 vCPUs (Intel Xeon).", "Together these used 5.2 vCPU-hours."]}}